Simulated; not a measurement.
{"formula": "Sb4As3", "space_group": "R-3m", "property": "orbital make-up of the electronic states", "method": {"name": "r²SCAN+rVV10, with Löwdin's projections of the states", "program": "our DFT code", "known_error": "In our tests on 61 crystals, our DFT code and VASP agreed within 0.05 eV on a centre and 1 point on a share nine times in ten, but another choice of orbitals often changes a share by 10 to 60% of itself, and typically moves a centre by 0.1 eV, or by 0.3 for an early metal's d and 0.7 for a metal's p."}, "notes": ["Our DFT code projects the states on free atoms' orbitals, made orthogonal by Löwdin's method, and our own script averages over energy, so counts and shares are approximate.", "A shell's centre is the mean energy of the middle 80% of its filled states, over all its element's atoms, and its marks are the means around their 10% and 90% points. Its count includes its share of the bonds, so a formally empty shell has one too.", "Energies are from the Fermi level, and states are counted down to −17 eV. A shell may have gaps between its marks, so its centre is a mean and needn't be a level. Weight in a distant band can pull a mark far out, and the centre too.", "Densities of states are of both spins, and are converged to about 5%, except beside narrow peaks and in dips. Those at the Fermi level are averaged over about 0.1 eV, so beside a steep edge they take in its tail.", "The rest of the states lies in shells that aren't named, such as most elements' outer s, or in no orbital, as between the atoms.", "These states are calculated without spin–orbit coupling, which would split Sb 5p."], "values": {"filled_shells": {"Sb 5s": {"electrons_per_atom": 1.8, "centre_eV": -9.52, "lower_mark_eV": -12.9, "upper_mark_eV": -3.8}, "Sb 5p": {"electrons_per_atom": 3.0, "centre_eV": -3.83, "lower_mark_eV": -9.5, "upper_mark_eV": -1.3}, "As 4s": {"electrons_per_atom": 1.8, "centre_eV": -11.13, "lower_mark_eV": -13.3, "upper_mark_eV": -5.0}, "As 4p": {"electrons_per_atom": 3.4, "centre_eV": -3.72, "lower_mark_eV": -8.3, "upper_mark_eV": -1.4}}, "states_at_the_fermi_level_per_eV_per_atom": 0.11, "mean_states_per_eV_per_atom_in_ranges_from_the_fermi_level": {"−1.5 to 0 eV": 0.28, "−0.3 to 0 eV": 0.12, "0 to 0.3 eV": 0.15, "0 to 1.5 eV": 0.48}, "shares_at_the_fermi_level_percent": {"Sb 5p": 52, "As 4p": 25, "Sb 5s": 10, "As 4s": 9, "the rest": 4}, "states_at_the_fermi_level_per_eV_per_atom_of_its_element": {"Sb 5s": 0.018, "Sb 5p": 0.1, "As 4s": 0.024, "As 4p": 0.064}}, "structure": {"cell": {"a": 4.092, "c": 77.257}, "sites": [["Sb", "6c", 0, 0, 0.0316], ["Sb", "6c", 0, 0, 0.1771], ["Sb", "6c", 0, 0, 0.2549], ["Sb", "6c", 0, 0, 0.4581], ["As", "6c", 0, 0, 0.1071], ["As", "6c", 0, 0, 0.3194], ["As", "6c", 0, 0, 0.3941]], "relaxed_in": "r²SCAN+rVV10", "starting_structure": "a calculated one, made by putting other elements into a structure from the Materials Project or the Crystallography Open Database and relaxing it with the learned potential PET-OMat"}, "ground_state": {"method": "r²SCAN+rVV10", "program": "our DFT code", "energy_above_hull_meV_per_atom": 18, "magnetic_order": "none"}, "notes_on_the_results": {"notes": ["Within 1.5 eV of the Fermi level the density of states, per eV and atom and averaged over about 0.1 eV, is highest (0.78) at +0.80 eV. Within 1.5 eV of the Fermi level it is lowest (0.095) at +0.05 eV."]}, "run_times": {"this_property": ["Our DFT code, r²SCAN+rVV10 single point with density of states (14 atoms, 10×10×10 k-mesh, 19×19×19 k-mesh for the density of states): 2.7 min on 16 vCPUs (AMD EPYC)."]}}